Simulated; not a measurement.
{"formula": "Pb2TmSbO6", "space_group": "R-3", "property": "large polarons", "method": {"name": "r²SCAN, by Fröhlich's model and Feynman's solution of it, from the band masses, the Born charges and the vibrations at Γ", "program": "our DFT code", "known_error": "In our tests on six simple semiconductors and halides, the electrons' coupling lay within 20% of the value that follows from measurements in five (listed by Devreese, arXiv:cond-mat/0004497) and was half of it in CuCl (whose measured phonon we took from memory), and holes, edges of d or f bands and compounds of Pb, Bi or Po weren't tested; none of those tests used our PAW files with 4f in the core."}, "notes": ["Spin–orbit coupling is left out. Where an edge is made of the levels of Pb or Sb, other than s levels, it can change that carrier's mass severalfold, and the other values change with the mass.", "With 4f held in the core, the band edges are those of the other electrons, and the real crystal may have a 4f level between them.", "Masses are in electron masses, at the polar phonons' energy from each band edge, and α is the Fröhlich coupling. The model leaves out short-range forces, which can trap a carrier whatever its α.", "Here k is in the reciprocal vectors of the cell that is given.", "The remaining notes are on the crystal's structure and ground state.", "Tm is calculated as trivalent, with its 4f electrons held in the core, so their moment and levels are left out. Its PAW file is pslibrary's, regenerated with an added f projector that was set by agreement with VASP.", "Tm's empty 4f level may really lie below the conduction band, and narrow the gap.", "The gap in r²SCAN is usually too narrow, unless a real 4f level lies inside it.", "With spin–orbit coupling a gap in r²SCAN is usually too narrow, so it needn't be nearer the real one than the gap without.", "The ground state's values with spin–orbit coupling are our DFT code's without it, plus the changes that VASP finds in r²SCAN, since our DFT code can't add it with our PAW files that hold 4f electrons in the core."], "caution": "The crystal's structure or ground state is in some doubt; see the notes after the results.", "values": {"electron_frohlich_coupling": 2.1, "electron_polaron_binding_meV": 100, "electron_polaron_mass_m_e": 0.63, "hole_frohlich_coupling": 3.56, "hole_polaron_binding_meV": 174, "hole_polaron_mass_m_e": 3.2, "mean_longitudinal_polar_phonon_meV": 46}, "structure": {"cell": {"a": 5.887, "c": 14.068}, "sites": [["Pb", "6c", 0, 0, 0.2615], ["Tm", "3a", 0, 0, 0], ["Sb", "3b", 0, 0, 0.5], ["O", "18f", 0.0266, 0.4532, 0.2504]], "relaxed_in": "r²SCAN", "starting_structure": "a calculated one from the Materials Project"}, "ground_state": {"method": "r²SCAN", "program": "our DFT code", "energy_above_hull_meV_per_atom": 24, "magnetic_order_without_4f_moments": "none"}, "notes_on_the_results": {"notes": ["ε∞ is 5.28 and ε₀ is 106, and 1/ε∞ − 1/ε₀, as a mean over directions, is 0.180. The longitudinal polar modes that screen most lie between 14 and 85 meV. One mean stands for them only roughly.", "Electrons, at the zone-boundary point k = (0, 0.5, 1): the conductivity mass is 0.41, and α uses ⟨√m⟩² = 0.43. Summed over the polar modes, α is 2.10, and with a mean phonon of 46 meV the length √(ħ/2mω) is 13.9 Å. The polaron is bound by 100 meV, and its mass is 0.63.", "Holes, at the zone-boundary point k = (0, 0.5, 1): the conductivity mass is 1.0, and α uses ⟨√m⟩² = 1.2. Summed over the polar modes, α is 3.56, and with a mean phonon of 46 meV the length √(ħ/2mω) is 8.2 Å. The polaron is bound by 174 meV, and its mass is 3.2. With the band's anisotropy, the coupling is taken to add to the polaron's mass as α = 4.54 would in a round band. By direction and band, the masses run from about 0.51 to 4.9 or more, so one mass stands for them only roughly.", "The remaining notes are on the crystal's structure and ground state.", "Another structure of this formula, one from the Materials Project in space group C2/c, lies 7 meV per atom below the crystal.", "The ground state's band edges weren't searched for again with spin–orbit coupling, so its gap with that may be too wide."]}, "run_times": {"this_property": ["Our DFT code, r²SCAN DFPT Γ-point phonons, permittivity and Born charges with their ground state (10 atoms, 4×4×4 k-mesh, 6×6×6 k-mesh for the field's response in a reduced basis, 8×8×8 k-mesh for the sum of the electric susceptibility): 3.0 min on 16 vCPUs (AMD EPYC).", "Our DFT code, r²SCAN single point with band energies (10 atoms, 4×4×4 k-mesh, bands at 189 k-points): 4 s on 16 vCPUs (AMD EPYC).", "Together these used 49 vCPU-minutes."]}}